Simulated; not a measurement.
{"formula": "Cs4AuIBr2", "space_group": "P2/m", "property": "Bader charges", "method": {"name": "r²SCAN+rVV10, with Bader's analysis of the density", "program": "our DFT code", "known_error": "In our tests on over 100 crystals, our DFT code's and VASP's mean charges of an element differed by 0.01 e in the median, and by about 0.3 e at most, in perchlorates, where our DFT code's match a calculation with all the electrons."}, "notes": ["A Bader charge is not an oxidation state: in a salt it's usually smaller, and in an alloy it also counts how the atoms share the space.", "Our own script averages the atoms' charges, and gives any maximum of the density on a bond between two like atoms of a non-metal or metalloid to those atoms.", "The values leave out spin–orbit coupling.", "The remaining notes are on the crystal's structure and ground state.", "In our tests on compounds of Rh, Ir, Pd, Pt or Au with oxygen or a halogen, the gap in r²SCAN+rVV10 was typically 30 to 50% narrower than HSE06's, which may itself be too wide."], "structure": {"cell": {"a": 8.965, "b": 5.175, "c": 8.995, "beta": 109.39}, "sites": [["Cs", "2m", 0.2376, 0, 0.738], ["Cs", "2n", 0.2443, 0.5, 0.2561], ["Au", "1a", 0, 0, 0], ["I", "1e", 0.5, 0.5, 0], ["Br", "1f", 0, 0.5, 0.5], ["Br", "1g", 0.5, 0, 0.5]], "relaxed_in": "r²SCAN+rVV10", "starting_structure": "a calculated one from the Alexandria database"}, "values": {"mean_charges_e": {"Cs": 0.82, "Au": -0.79, "I": -0.8, "Br": -0.84}, "mean_basin_volumes_Å3": {"Cs": 41.3, "Au": 53.9, "I": 61.2, "Br": 49.0}}, "ground_state": {"method": "r²SCAN+rVV10", "program": "our DFT code", "energy_above_hull_meV_per_atom": 66, "magnetic_order": "none"}, "notes_on_the_results": {"notes": ["The basins leave out 4% of the cell, where the density is under 0.001 electrons per bohr³."]}, "run_times": {"this_property": ["Our DFT code, r²SCAN+rVV10 single point with Bader charges (8 atoms, 120 k-points): 66 s on 4 vCPUs (Intel Xeon)."]}}